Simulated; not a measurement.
{"material": "amorphous SiO₂/largely crystalline HfO₂ with an oxide layer of 50% W and 50% Zr", "family": "dipole layers between amorphous silica and largely crystalline hafnia", "design": {"dopant": "W", "codopant": "Zr", "share": 50}, "added_cations_1e14_per_cm2": {"W": 3.63, "Zr": 3.63}, "method": "Learned potentials made this structure. NEP89 quenched the two films, and PET-MAD relaxed them, and then, with every mass set to 25 u, melted the middle of the stack at 5000 K, held it at 3200 K for 4.5 ps, cooled it to 1400 K in 9 ps and then to 100 K, and relaxed it. r²SCAN at 500 eV (PAW, Γ point, dipole correction) then relaxed it for up to 12 steps, towards 0.12 eV/Å. Atoms tagged 0 stayed where the potentials put them, and those tagged 2 moved as one body. The undoped stacks' and crystalline oxides' values were calculated beforehand in the DFT code, with the same PAW files. A threshold shift is the vacuum step of a blank, which is the same stack with a layer of HfO₂, less this stack's.", "check_against_measurements": "This method missed its check: for six elements, differences between mean shifts were 0.32 V off, where 0.25 was allowed and predicting no change gives 0.44. That supports a large change's direction, and not its size. The other quantities are unchecked. No measured shift was compared for W. No measured shift was compared for Zr.", "limits": "There is no silicon channel, gate metal or fixed charge, and the layer was put at the interface by hand. The potentials have no explicit long-range electrostatics. PET-MAD's energies favour large dipoles more than r²SCAN's do, so it probably exaggerates differences between layers. The slab's free faces can set its gap. The melt's height is fixed by an assumed volume for each oxide, which the added thickness mostly repeats.", "note": "This is one small glass. Its step scatters from glass to glass by 0.6 to 1.2 V, depending on the layer, so only the mean of many is a prediction. A state's shares are as the DFT code divides it among the atoms, and another division would give other shares.", "zero_of_the_shifts": "The blank only adds HfO₂ to HfO₂, which should shift nothing, yet its vacuum step lies 0.26 ± 0.05 V from that of the stack with no layer, for an unknown cause. So the zero of these shifts is unsure by about that much, and those from the blank were mostly more negative than the measured ones. This layer's mean shift is negative from the blank and positive from the stack with no layer, so the calculation doesn't show which way it moves a threshold.", "threshold_shift_of_all_cells_V": {"mean": -0.053, "standard_error": 0.065, "cells": 128, "mean_from_the_stack_with_no_layer": 0.211}, "r2SCAN": {"vacuum_step_hafnia_less_silica_eV": -1.495, "slab_gap_eV": 3.577, "highest_filled_state_shares": {"Si": 0.0, "O": 0.95, "Hf": 0.04, "W": 0.0, "Zr": 0.0}, "lowest_empty_state_shares": {"Si": 0.01, "O": 0.39, "Hf": 0.04, "W": 0.54, "Zr": 0.02}, "threshold_shift_V": -0.438, "largest_force_left_eV_per_angstrom": 0.991, "dopants": {"W": {"effective_coordination_number": 4.26, "oxygen_bond_angstrom": 1.821, "share_of_its_oxygens_on_Si": 0.29, "share_of_its_oxygens_on_Hf": 0.24}, "Zr": {"effective_coordination_number": 5.01, "oxygen_bond_angstrom": 2.051, "share_of_its_oxygens_on_Si": 0.25, "share_of_its_oxygens_on_Hf": 0.4}}, "Si_O_Si_bridges": 43, "oxygens_on_one_Si": 10, "O_O_bonds": 0}, "structure_from_the_learned_potentials": {"cell_angstrom": [10.5, 10.5, 30.0], "elements": "Si O O O O Si Si O O O Si O Si O O Si Si O Si Si O O O O O O O Si O O Si O O O O O O O Si O Si Si O O Si O Si O O O O Si O O O O Si O O O Si O O Si O O Si O O Si Si Si O Hf Hf O O O O O O O O Hf O Hf O O O O O Hf O Hf O Hf O O O O O Hf Hf O O Hf Hf O O O O O Hf Hf O O O O Hf Hf O O O O Hf Hf O O O O Hf Hf O O Hf Hf O Hf Hf O O O Hf O W O O O O O Zr O O O O W Zr O Zr O O Zr O O W W O O O O O O", "tags": "0000010110110111001010101011001011000011011001010110110111100001101001002212221211111122212121211221211122121112221111221221121112222221122122111111111111111111111111111111", "positions_angstrom": [[2.89, 8.423, 5.788], [7.888, 6.806, 6.137], [8.286, 2.009, 7.115], [9.665, 8.575, 5.64], [4.387, 8.602, 5.213], [9.109, 1.296, 12.515], [6.776, 9.222, 8.67], [4.1, 3.266, 9.877], [0.572, 4.624, 12.916], [8.072, 8.752, 7.806], [0.553, 9.736, 13.593], [10.282, 5.874, 10.679], [1.938, 3.24, 6.855], [7.087, 10.441, 9.677], [6.432, 5.743, 12.732], [9.152, 5.084, 9.827], [1.843, 8.073, 8.33], [3.144, 2.26, 6.376], [4.72, 9.254, 12.458], [1.388, 6.0, 6.33], [6.276, 2.17, 10.532], [4.971, 0.527, 5.623], [1.68, 6.876, 12.183], [1.742, 9.541, 5.431], [9.615, 3.515, 9.86], [8.966, 5.626, 8.325], [5.262, 0.026, 11.651], [10.024, 3.879, 13.884], [0.643, 9.047, 7.788], [0.4, 2.81, 6.551], [10.465, 2.113, 10.004], [2.182, 4.626, 6.092], [3.323, 8.904, 11.816], [0.283, 3.207, 15.162], [7.006, 9.18, 5.378], [5.868, 2.868, 6.068], [1.496, 6.551, 7.862], [10.315, 5.756, 6.033], [1.9, 8.304, 11.483], [6.481, 7.963, 9.732], [8.16, 8.385, 6.212], [6.596, 0.684, 11.042], [7.619, 0.724, 12.291], [10.125, 0.452, 6.161], [8.85, 5.644, 6.701], [1.507, 2.295, 10.528], [0.329, 9.528, 6.25], [0.789, 9.319, 12.05], [4.987, 1.571, 8.127], [9.786, 1.148, 11.075], [1.901, 8.183, 9.892], [9.874, 1.693, 7.132], [10.416, 8.546, 14.452], [2.584, 0.246, 16.617], [2.157, 7.042, 5.353], [5.712, 7.986, 12.35], [8.01, 4.491, 15.783], [2.19, 4.768, 10.806], [1.357, 2.542, 17.413], [5.635, 9.435, 7.543], [4.702, 1.822, 6.534], [6.578, 3.609, 8.429], [3.113, 8.473, 7.405], [1.034, 5.506, 11.652], [9.921, 0.444, 13.624], [1.97, 3.516, 8.44], [2.507, 3.455, 9.945], [10.328, 1.296, 8.617], [8.047, 4.34, 6.237], [5.471, 2.688, 9.238], [7.188, 3.207, 6.959], [5.518, 9.542, 5.93], [3.504, 2.134, 22.959], [0.004, 0.664, 24.352], [0.513, 4.392, 17.29], [7.0, 2.133, 22.964], [5.249, 4.621, 24.729], [5.255, 7.062, 24.78], [5.276, 8.768, 21.123], [5.256, 9.87, 24.725], [8.569, 0.788, 20.784], [5.209, 6.055, 20.784], [0.008, 8.634, 19.221], [3.54, 10.166, 20.631], [5.485, 0.796, 20.477], [0.083, 4.979, 20.649], [0.001, 4.662, 22.772], [10.498, 7.385, 22.967], [0.009, 9.913, 22.768], [10.493, 1.057, 19.228], [1.757, 9.868, 24.723], [5.277, 7.478, 19.29], [3.501, 4.662, 22.774], [3.489, 4.949, 20.652], [0.002, 2.136, 22.966], [7.028, 4.914, 20.602], [0.486, 5.956, 18.684], [3.502, 7.383, 22.97], [8.75, 4.621, 24.728], [6.976, 6.269, 19.057], [7.006, 7.381, 22.961], [1.755, 2.169, 19.478], [8.625, 7.569, 19.138], [5.053, 7.28, 17.238], [1.756, 1.809, 24.776], [3.505, 0.663, 24.35], [5.043, 2.426, 19.309], [8.748, 7.066, 24.787], [3.964, 6.687, 14.988], [8.73, 8.746, 21.074], [8.821, 3.554, 21.142], [3.508, 9.908, 22.769], [7.002, 5.915, 24.356], [8.75, 3.251, 23.254], [5.179, 3.558, 21.093], [8.889, 6.043, 20.588], [7.801, 1.159, 18.015], [8.873, 7.782, 17.2], [7.001, 0.666, 24.355], [8.752, 8.501, 23.252], [5.468, 2.385, 17.336], [1.75, 4.618, 24.728], [8.756, 9.874, 24.72], [2.323, 5.117, 16.633], [8.828, 2.291, 19.523], [1.752, 8.499, 23.252], [7.34, 8.075, 14.73], [1.761, 8.779, 21.092], [7.591, 0.179, 15.469], [5.25, 1.814, 24.782], [5.251, 3.253, 23.254], [5.255, 8.499, 23.253], [1.746, 7.06, 24.782], [7.003, 9.911, 22.771], [10.497, 5.914, 24.358], [6.993, 9.989, 20.727], [1.719, 3.522, 21.1], [1.753, 3.251, 23.252], [3.499, 5.913, 24.359], [1.79, 6.128, 20.881], [8.75, 1.814, 24.781], [7.003, 4.659, 22.773], [0.003, 10.086, 20.647], [7.022, 3.345, 19.318], [3.396, 6.608, 16.716], [3.542, 8.761, 19.23], [7.56, 2.875, 15.664], [3.445, 1.092, 19.141], [3.472, 6.237, 18.842], [5.302, 0.162, 16.343], [0.895, 1.255, 15.872], [3.871, 1.818, 14.675], [10.456, 3.572, 19.162], [6.96, 8.826, 19.087], [9.171, 2.821, 13.0], [3.82, 0.239, 15.311], [8.884, 8.984, 15.69], [3.393, 3.604, 19.17], [6.028, 6.751, 14.447], [4.887, 5.863, 10.455], [1.764, 0.734, 20.95], [1.782, 7.573, 19.344], [1.818, 0.02, 14.272], [7.715, 5.479, 10.486], [6.295, 6.558, 11.064], [6.853, 1.423, 16.542], [6.678, 5.355, 15.714], [9.022, 4.517, 17.037], [2.199, 7.839, 17.05], [10.047, 0.104, 16.424], [4.473, 9.475, 14.046], [8.921, 4.897, 14.483]]}, "structure_after_r2SCAN": {"cell_angstrom": [10.5, 10.5, 30.0], "elements": "Si O O O O Si Si O O O Si O Si O O Si Si O Si Si O O O O O O O Si O O Si O O O O O O O Si O Si Si O O Si O Si O O O O Si O O O O Si O O O Si O O Si O O Si O O Si Si Si O Hf Hf O O O O O O O O Hf O Hf O O O O O Hf O Hf O Hf O O O O O Hf Hf O O Hf Hf O O O O O Hf Hf O O O O Hf Hf O O O O Hf Hf O O O O Hf Hf O O Hf Hf O Hf Hf O O O Hf O W O O O O O Zr O O O O W Zr O Zr O O Zr O O W W O O O O O O", "tags": "0000010110110111001010101011001011000011011001010110110111100001101001002212221211111122212121211221211122121112221111221221121112222221122122111111111111111111111111111111", "positions_angstrom": [[2.89, 8.423, 5.788], [7.888, 6.806, 6.137], [8.286, 2.009, 7.115], [9.665, 8.575, 5.64], [4.387, 8.602, 5.213], [9.104, 1.209, 12.523], [6.776, 9.222, 8.67], [4.122, 3.308, 9.869], [0.604, 4.461, 12.678], [8.072, 8.752, 7.806], [0.836, 9.978, 13.7], [10.274, 5.896, 10.611], [1.938, 3.24, 6.855], [7.149, 10.476, 9.607], [6.864, 6.06, 12.907], [9.148, 5.07, 9.813], [1.843, 8.073, 8.33], [3.144, 2.26, 6.376], [4.796, 9.29, 12.348], [1.388, 6.0, 6.33], [6.303, 2.194, 10.523], [4.971, 0.527, 5.623], [1.523, 6.92, 12.186], [1.742, 9.541, 5.431], [9.6, 3.505, 9.864], [8.966, 5.626, 8.325], [5.208, 0.008, 11.387], [10.114, 3.806, 13.767], [0.643, 9.047, 7.788], [0.4, 2.81, 6.551], [10.478, 2.117, 10.011], [2.182, 4.626, 6.092], [3.645, 8.392, 11.7], [0.432, 3.16, 14.99], [7.006, 9.18, 5.378], [5.868, 2.868, 6.068], [1.496, 6.551, 7.862], [10.315, 5.756, 6.033], [2.05, 8.281, 11.507], [6.496, 7.997, 9.782], [8.16, 8.385, 6.212], [6.612, 0.687, 10.963], [7.604, 0.653, 12.243], [10.125, 0.452, 6.161], [8.85, 5.644, 6.701], [1.513, 2.363, 10.541], [0.329, 9.528, 6.25], [1.345, 9.544, 12.225], [4.987, 1.571, 8.127], [9.822, 1.148, 11.093], [1.872, 8.243, 9.906], [9.874, 1.693, 7.132], [10.92, 8.785, 14.675], [3.174, 1.057, 16.454], [2.157, 7.042, 5.353], [6.031, 8.249, 12.503], [8.404, 4.886, 15.756], [2.236, 4.887, 10.694], [1.583, 3.121, 17.614], [5.635, 9.435, 7.543], [4.702, 1.822, 6.534], [6.578, 3.609, 8.429], [3.113, 8.473, 7.405], [1.033, 5.524, 11.561], [9.92, 0.28, 13.56], [1.97, 3.516, 8.44], [2.525, 3.504, 9.936], [10.328, 1.296, 8.617], [8.047, 4.34, 6.237], [5.475, 2.693, 9.236], [7.188, 3.207, 6.959], [5.518, 9.542, 5.93], [3.789, 2.702, 23.218], [0.288, 1.231, 24.612], [0.855, 5.016, 17.606], [7.284, 2.701, 23.223], [5.534, 5.188, 24.988], [5.54, 7.63, 25.039], [5.573, 9.32, 21.383], [5.54, 10.438, 24.985], [8.843, 1.345, 21.004], [5.485, 6.604, 21.062], [0.3, 9.183, 19.493], [3.813, 10.721, 20.894], [5.756, 1.339, 20.743], [0.362, 5.529, 20.927], [0.286, 5.229, 23.031], [10.783, 7.952, 23.226], [0.294, 10.48, 23.027], [10.793, 1.611, 19.473], [2.041, 10.435, 24.982], [5.576, 8.025, 19.585], [3.786, 5.23, 23.033], [3.775, 5.492, 20.895], [0.287, 2.704, 23.225], [7.306, 5.435, 20.861], [0.775, 6.527, 18.975], [3.787, 7.95, 23.229], [9.035, 5.189, 24.987], [7.266, 6.808, 19.346], [7.291, 7.948, 23.22], [2.033, 2.721, 19.722], [8.916, 8.107, 19.41], [5.373, 7.83, 17.545], [2.041, 2.377, 25.035], [3.79, 1.231, 24.61], [5.326, 2.931, 19.559], [9.033, 7.633, 25.046], [4.376, 7.225, 15.249], [9.011, 9.308, 21.34], [9.086, 4.107, 21.388], [3.793, 10.475, 23.028], [7.287, 6.482, 24.615], [9.035, 3.819, 23.514], [5.471, 4.106, 21.346], [9.183, 6.605, 20.858], [8.232, 1.78, 18.156], [9.23, 8.154, 17.469], [7.286, 1.233, 24.614], [9.036, 9.068, 23.511], [5.796, 2.524, 17.652], [2.034, 5.185, 24.987], [9.041, 10.442, 24.979], [2.659, 5.686, 16.887], [9.101, 2.828, 19.73], [2.036, 9.066, 23.511], [7.802, 8.448, 14.837], [2.052, 9.342, 21.352], [8.056, 0.436, 15.942], [5.535, 2.382, 25.041], [5.536, 3.821, 23.513], [5.54, 9.067, 23.512], [2.031, 7.627, 25.041], [7.287, 10.478, 23.03], [10.782, 6.481, 24.617], [7.283, 10.535, 20.99], [2.001, 4.08, 21.34], [2.038, 3.819, 23.511], [3.784, 6.48, 24.618], [2.08, 6.688, 21.15], [9.035, 2.381, 25.04], [7.288, 5.226, 23.032], [0.282, 10.653, 20.901], [7.286, 3.888, 19.543], [3.746, 7.182, 16.958], [3.837, 9.313, 19.506], [7.855, 3.293, 15.794], [3.695, 1.622, 19.395], [3.751, 6.79, 19.113], [5.686, 1.062, 15.594], [1.23, 1.694, 16.129], [3.904, 2.4, 13.993], [10.707, 4.153, 19.401], [7.262, 9.376, 19.339], [9.114, 2.726, 13.063], [4.03, 0.928, 14.86], [9.355, 9.276, 15.895], [3.696, 4.14, 19.4], [6.419, 7.211, 14.542], [4.998, 5.93, 10.928], [2.036, 1.302, 21.213], [2.086, 8.131, 19.618], [1.893, 0.509, 14.352], [7.716, 5.466, 10.491], [6.482, 6.668, 11.218], [7.218, 1.849, 16.658], [7.112, 5.806, 15.788], [9.506, 5.023, 16.926], [2.562, 8.423, 17.277], [10.541, 0.336, 16.626], [4.359, 9.889, 13.795], [9.178, 5.002, 14.344]]}, "run_times": ["melt and quench of 2 cells with the learned potential PET-MAD, 64 runs (172 atoms): 2,809 to 6,011 s each on 4 vCPUs (AMD EPYC, Intel Xeon).", "r²SCAN relaxation, 128 runs (172 atoms): 131 to 934 s each on 16 vCPUs (AMD EPYC, Intel Xeon).", "HSE06 single point, 4 runs (172 atoms): 763 to 1,164 s each on 16 vCPUs (Intel Xeon)."]}